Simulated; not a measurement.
{"formula": "TiCoB3", "space_group": "Cmcm", "property": "surface energy and work function", "of": {"face": "(0 1 0)", "termination": "Co, with B at 0.42 Å beneath it as cut"}, "method": {"name": "r²SCAN on a slab", "program": "dft", "known_error": "In our r²SCAN tests, work functions were 0.2 eV too low on average and up to 0.7 (37 faces of 16 crystals), and five elements' mean surface energies within 21% of measurement; compounds' are untested."}, "notes": ["The slab has no spin, so any moment that Co would take up at the face is left out.", "The surface stress is rough: in our test on one face of a metal, it went from 0.8 to 1.9 N/m with the mesh and the thickness.", "The cut breaks 42.7 Co–Co (2.68 Å) and 21.3 Co–B (2.00 Å) bonds per nm², for the two new faces together.", "The slab is bare and stoichiometric. A learned potential (PET-OMat) chose its cut and starting positions, from which r²SCAN relaxed it. A reconstruction may have been missed, and no other thickness was tried.", "The remaining notes are on the crystal's structure and ground state.", "r²SCAN puts the magnetic metals Cr, Fe and Co too low in energy beside many of their compounds, so one that has been made can seem unstable, most of all where that element is among its competing phases."], "values": {"surface_energy_J_per_m2": 2.85, "work_function_eV": 5.01, "tensile_surface_stress_averaged_over_directions_N_per_m": 3.0, "outer_atoms_move_out_from_slab_middle_A": {"Co": -0.09}}, "structure": {"cell": {"a": 3.119, "b": 17.424, "c": 3.004}, "sites": [["Ti", "4c", 0, 0.0759, 0.25], ["Co", "4c", 0, 0.7955, 0.25], ["B", "4c", 0, 0.3729, 0.25], ["B", "4c", 0, 0.4747, 0.25], ["B", "4c", 0, 0.6805, 0.25]], "relaxed_in": "r²SCAN", "starting_structure": "a calculated one from the Alexandria database", "slab": {"atoms": 20, "thickness_A": 17.4, "surface_cell": {"a": 3.0, "b": 3.12, "gamma": 90.0}}}, "ground_state": {"method": "r²SCAN", "program": "dft", "energy_above_hull_meV_per_atom": 34, "magnetic_order": "none"}, "run_times": {"this_property": ["The learned potential PET-OMat, first guess at the structure, which DFT may not use (10 atoms): 12 s on 4 vCPUs (AMD EPYC).", "The learned potential PET-OMat, screening and relaxations of candidate slabs, 3 runs (at most 112 atoms): from 55 s (1 face) to 2.9 min (14 faces) on 16 vCPUs (AMD EPYC), summing to 4.8 min.", "r²SCAN relaxation in a fixed cell (20 atoms, 144 k-points, cell with vacuum, 4 steps): 25 s on 4 vCPUs (AMD EPYC 9R45).", "r²SCAN relaxation in a fixed cell, 2 runs (40 atoms, 60 k-points, cell with vacuum): 66 s (5 steps) and 1.7 min (6 steps) on 16 vCPUs (Intel Xeon).", "r²SCAN single point, 6 runs: from 7 s (10 atoms, 2,772 k-points) to 55 s (40 atoms, 126 k-points, cell with vacuum) on 16 vCPUs, summing to 2.5 min.", "Together these used 2.8 vCPU-hours.", "These runs were for 3 cuts of its faces together."]}}